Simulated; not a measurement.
{"formula": "GdAgS2", "space_group": "P4_12_12", "property": "band gap", "method": {"name": "HSE06, without phonons or spin–orbit coupling", "program": "dft", "known_error": "In our tests on 80 compounds of Cu or Ag, HSE06 missed the measured gap by 0.35 eV on average, and was usually too narrow."}, "notes": ["HSE06's band edges were sought on its k-mesh, at points where the ground state's bands lie at or near their edges, and where its own levels pointed to a narrower gap. So a place that symmetry doesn't fix is usually taken from those bands, and is only rough.", "HSE06 with spin–orbit coupling isn't set up here for magnets.", "Coordinates of k are in the reciprocal axes of the conventional cell.", "The remaining notes are on the crystal's structure and ground state.", "r²SCAN can choose the wrong magnetic order, or give one to a crystal that really has none."], "caution": "The crystal's structure or ground state is in some doubt; see the notes after the results.", "structure": {"cell": {"a": 7.705, "c": 12.563}, "sites": [["Ag", "8b", 0.0188, 0.2615, 0.1891], ["Gd", "8b", 0.0012, 0.2502, 0.6275], ["S", "8b", 0.0227, 0.2275, 0.8489], ["S", "8b", 0.0287, 0.2782, 0.4065]], "relaxed_in": "r²SCAN", "starting_structure": "a measured one from the Crystallography Open Database"}, "values": {"band_gap_eV": 2.72, "gap_type": "indirect", "valence_top_at": "near k = (0, 0, 0.33)", "conduction_bottom_at": "Γ", "least_direct_gap_eV": 2.78, "least_direct_gap_at": "Γ", "band_gap_with_spin_orbit_eV": null}, "ground_state": {"method": "r²SCAN", "program": "dft", "energy_above_hull_meV_per_atom": 0, "band_gap_eV": 1.96, "magnetic_order": "antiferromagnetic"}, "notes_on_the_results": {"notes": ["At their nearest, the two edges' k-points lie 0.17 Å⁻¹ apart.", "The remaining notes are on the crystal's structure and ground state.", "The crystal's relaxation began in space group P2_1 with 32 atoms in the primitive cell, and ended within 0.03 Å of the higher symmetry of space group P4_12_12.", "Only estimates put some other structures of this formula higher, so one may still be lower. They rest on stored DFT results in the DFT code's r²SCAN+rVV10, shifted by a fit to the scale of the DFT code's r²SCAN. Only the shift depends on structures that a learned potential relaxed."]}, "run_times": {"this_property": ["HSE06 single point with band energies (32 atoms, 12 k-points, bands at 8 k-points, spin-polarised): 3.3 min on 32 vCPUs (Intel Xeon)."]}}